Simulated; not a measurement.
{"material": "amorphous SiO₂/largely crystalline HfO₂ with an oxide layer of 75% Be and 25% Ta", "family": "dipole layers between amorphous silica and largely crystalline hafnia", "design": {"dopant": "Be", "codopant": "Ta", "share": 25}, "added_cations_1e14_per_cm2": {"Be": 5.44, "Ta": 1.81}, "method": "Learned potentials made this structure. NEP89 quenched the two films, and PET-MAD relaxed them, and then, with every mass set to 25 u, melted the middle of the stack at 5000 K, held it at 3200 K for 4.5 ps, cooled it to 1400 K in 9 ps and then to 100 K, and relaxed it. r²SCAN at 500 eV (PAW, Γ point, dipole correction) then relaxed it for up to 12 steps, towards 0.12 eV/Å. Atoms tagged 0 stayed where the potentials put them, and those tagged 2 moved as one body. The undoped stacks' and crystalline oxides' values were calculated beforehand in the DFT code, with the same PAW files. A threshold shift is the vacuum step of a blank, which is the same stack with a layer of HfO₂, less this stack's.", "check_against_measurements": "This method missed its check: for six elements, differences between mean shifts were 0.32 V off, where 0.25 was allowed and predicting no change gives 0.44. That supports a large change's direction, and not its size. The other quantities are unchecked. No measured shift was compared for Be.", "limits": "There is no silicon channel, gate metal or fixed charge, and the layer was put at the interface by hand. The potentials have no explicit long-range electrostatics. PET-MAD's energies favour large dipoles more than r²SCAN's do, so it probably exaggerates differences between layers. The slab's free faces can set its gap. The melt's height is fixed by an assumed volume for each oxide, which the added thickness mostly repeats.", "note": "This is one small glass. Its step scatters from glass to glass by 0.6 to 1.2 V, depending on the layer, so only the mean of many is a prediction. A state's shares are as the DFT code divides it among the atoms, and another division would give other shares.", "zero_of_the_shifts": "The blank only adds HfO₂ to HfO₂, which should shift nothing, yet its vacuum step lies 0.26 ± 0.05 V from that of the stack with no layer, for an unknown cause. So the zero of these shifts is unsure by about that much, and those from the blank were mostly more negative than the measured ones.", "threshold_shift_of_all_cells_V": {"mean": 0.172, "standard_error": 0.075, "cells": 128, "mean_from_the_stack_with_no_layer": 0.437}, "r2SCAN": {"vacuum_step_hafnia_less_silica_eV": -0.806, "slab_gap_eV": 3.764, "highest_filled_state_shares": {"O": 0.95, "Si": 0.0, "Hf": 0.05, "Be": 0.0, "Ta": 0.0}, "lowest_empty_state_shares": {"O": 0.53, "Si": 0.46, "Hf": 0.0, "Be": 0.0, "Ta": 0.0}, "threshold_shift_V": -1.58, "largest_force_left_eV_per_angstrom": 0.083, "dopants": {"Be": {"effective_coordination_number": 3.33, "oxygen_bond_angstrom": 1.58, "share_of_its_oxygens_on_Si": 0.47, "share_of_its_oxygens_on_Hf": 0.53}, "Ta": {"effective_coordination_number": 4.37, "oxygen_bond_angstrom": 1.895, "share_of_its_oxygens_on_Si": 0.44, "share_of_its_oxygens_on_Hf": 0.56}}, "Si_O_Si_bridges": 40, "oxygens_on_one_Si": 16, "O_O_bonds": 0}, "structure_from_the_learned_potentials": {"cell_angstrom": [10.5, 10.5, 28.0], "elements": "O Si Si Si O O O Si O O O Si Si O Si O Si Si Si O Si O O Si O O O Si Si O O O O O Si O O Si O O Si O O O O Si O O Si O O O O Si O Si O O O Si Si O O Si O O O O O O O O Hf O O Hf O O O O Hf O O Hf Hf O Hf O O O Hf O Hf O O O O O Hf O Hf O O O Hf O O Hf O O Hf Hf O O Hf O O O O Hf Hf O O O O Hf O Hf O O Hf O O O Hf O O O Hf O Hf O O Hf Be O Be O O Be O Be O O Be O O O Be Ta O Ta O", "tags": "1110001111100100011011100101100111000101100000110010101100000111001000012121221112122112221111122121211122121111212222112211112222121122222211211111111111111111111", "positions_angstrom": [[1.722, 2.121, 12.48], [3.252, 5.246, 10.621], [6.673, 7.014, 9.009], [1.159, 3.825, 5.862], [6.919, 7.622, 5.878], [6.469, 1.469, 6.099], [9.989, 4.119, 9.744], [10.296, 2.253, 13.559], [9.906, 8.856, 11.994], [8.209, 0.096, 10.991], [3.202, 0.877, 10.6], [8.874, 3.632, 6.188], [10.361, 4.846, 8.363], [4.382, 2.348, 12.453], [3.841, 4.795, 5.666], [1.033, 4.197, 7.449], [7.846, 0.888, 6.777], [7.328, 0.965, 9.927], [4.251, 10.277, 10.01], [4.77, 3.497, 5.267], [8.978, 3.501, 10.886], [0.257, 0.406, 10.631], [4.271, 6.112, 11.663], [8.081, 8.376, 6.762], [1.217, 0.791, 8.099], [8.388, 4.66, 11.876], [1.856, 8.238, 7.28], [3.838, 6.98, 15.387], [0.512, 10.434, 9.187], [8.982, 2.022, 6.481], [10.392, 9.069, 8.732], [1.973, 4.597, 11.257], [5.722, 7.759, 10.074], [7.456, 5.801, 9.652], [2.26, 1.358, 6.996], [3.602, 4.779, 7.265], [3.718, 9.927, 8.49], [9.614, 10.416, 11.794], [2.317, 4.683, 5.074], [10.098, 2.755, 11.789], [3.068, 1.343, 12.159], [7.567, 8.204, 8.321], [1.594, 2.268, 5.848], [10.159, 4.002, 5.236], [4.715, 6.122, 5.344], [6.066, 3.047, 6.15], [3.118, 6.663, 9.707], [5.121, 0.386, 14.93], [0.318, 7.854, 7.755], [0.245, 6.421, 8.529], [3.872, 8.986, 10.963], [8.157, 9.908, 6.221], [3.295, 0.228, 13.285], [4.162, 3.597, 8.208], [9.881, 0.69, 13.163], [4.261, 7.427, 10.645], [7.372, 3.883, 5.626], [3.384, 2.216, 7.809], [7.768, 0.681, 8.362], [3.17, 9.232, 7.113], [5.41, 7.195, 6.354], [4.028, 4.086, 9.729], [7.801, 2.509, 10.274], [8.958, 7.766, 12.758], [5.585, 6.609, 7.869], [2.811, 0.039, 6.22], [5.756, 0.457, 10.032], [9.612, 7.793, 6.634], [8.996, 4.578, 7.51], [4.389, 8.449, 6.422], [5.712, 3.369, 7.722], [3.607, 8.407, 14.727], [4.171, 0.023, 22.498], [1.584, 3.37, 17.212], [5.644, 0.024, 21.113], [3.098, 0.004, 18.732], [2.879, 8.78, 22.87], [8.164, 7.022, 20.918], [7.72, 5.489, 15.003], [4.364, 4.315, 17.568], [0.473, 1.562, 17.136], [8.167, 3.523, 20.919], [1.502, 8.794, 19.208], [4.171, 3.523, 22.5], [6.756, 5.276, 21.404], [5.388, 6.472, 15.183], [1.673, 4.147, 15.318], [5.639, 7.024, 21.11], [0.072, 1.773, 22.921], [0.072, 8.774, 22.923], [8.21, 0.213, 18.623], [3.798, 7.151, 17.088], [8.347, 3.71, 18.815], [7.023, 1.892, 19.365], [2.087, 5.213, 19.288], [2.918, 0.024, 20.912], [5.319, 8.772, 22.926], [3.961, 8.609, 19.244], [9.423, 3.523, 22.501], [9.484, 1.995, 18.495], [1.505, 5.278, 21.399], [1.774, 1.688, 19.153], [10.311, 5.08, 15.714], [9.859, 6.503, 13.286], [1.509, 1.775, 21.397], [0.387, 7.027, 21.108], [0.431, 2.067, 15.161], [6.759, 1.773, 21.406], [4.336, 1.748, 18.698], [7.269, 3.639, 17.224], [5.905, 4.77, 16.431], [8.173, 6.964, 18.778], [5.643, 3.524, 21.113], [9.463, 5.396, 18.325], [1.508, 8.776, 21.396], [0.392, 0.025, 21.107], [0.07, 5.275, 22.923], [5.317, 5.275, 22.926], [0.613, 3.962, 13.552], [2.997, 3.41, 18.723], [9.421, 7.024, 22.5], [8.169, 0.017, 20.92], [7.112, 5.282, 19.408], [4.415, 10.056, 17.262], [3.106, 2.716, 15.061], [0.144, 8.848, 17.579], [2.916, 3.526, 20.916], [9.426, 0.021, 22.499], [8.13, 5.276, 22.874], [8.132, 1.776, 22.875], [5.362, 8.367, 17.863], [2.876, 5.28, 22.869], [6.855, 8.792, 19.178], [5.77, 3.413, 14.934], [6.757, 8.774, 21.403], [2.912, 7.033, 20.914], [0.391, 3.526, 21.108], [2.88, 1.777, 22.869], [4.168, 7.026, 22.498], [5.32, 1.773, 22.926], [2.55, 7.073, 18.733], [1.0, 6.986, 17.381], [8.13, 8.773, 22.876], [7.417, 7.5, 15.498], [1.179, 3.539, 12.006], [8.303, 8.467, 14.065], [7.795, 5.914, 11.128], [7.803, 7.23, 11.823], [6.655, 0.696, 17.377], [5.716, 10.441, 16.337], [9.52, 10.483, 17.028], [3.951, 9.82, 14.309], [9.094, 7.439, 16.778], [9.312, 8.822, 19.004], [10.181, 6.064, 17.004], [1.608, 10.394, 17.231], [6.384, 9.004, 16.188], [8.863, 3.012, 14.013], [5.86, 1.62, 18.361], [9.214, 4.876, 14.076], [2.812, 5.751, 15.105], [4.641, 2.129, 14.308], [6.635, 6.688, 17.409]]}, "structure_after_r2SCAN": {"cell_angstrom": [10.5, 10.5, 28.0], "elements": "O Si Si Si O O O Si O O O Si Si O Si O Si Si Si O Si O O Si O O O Si Si O O O O O Si O O Si O O Si O O O O Si O O Si O O O O Si O Si O O O Si Si O O Si O O O O O O O O Hf O O Hf O O O O Hf O O Hf Hf O Hf O O O Hf O Hf O O O O O Hf O Hf O O O Hf O O Hf O O Hf Hf O O Hf O O O O Hf Hf O O O O Hf O Hf O O Hf O O O Hf O O O Hf O Hf O O Hf Be O Be O O Be O Be O O Be O O O Be Ta O Ta O", "tags": "1110001111100100011011100101100111000101100000110010101100000111001000012121221112122112221111122121211122121111212222112211112222121122222211211111111111111111111", "positions_angstrom": [[1.7, 2.197, 12.394], [3.239, 5.28, 10.578], [6.669, 7.015, 9.003], [1.159, 3.825, 5.862], [6.919, 7.622, 5.878], [6.469, 1.469, 6.099], [9.972, 4.129, 9.74], [10.292, 2.336, 13.521], [9.972, 8.941, 11.944], [8.169, 0.142, 11.023], [3.182, 0.903, 10.554], [8.874, 3.632, 6.188], [10.361, 4.846, 8.363], [4.352, 2.459, 12.342], [3.841, 4.795, 5.666], [1.033, 4.197, 7.449], [7.846, 0.888, 6.777], [7.31, 0.985, 9.921], [4.238, 10.296, 10.002], [4.77, 3.497, 5.267], [8.937, 3.532, 10.866], [0.182, 0.501, 10.579], [4.219, 6.139, 11.658], [8.081, 8.376, 6.762], [1.217, 0.791, 8.099], [8.361, 4.704, 11.85], [1.856, 8.238, 7.28], [3.832, 7.096, 15.283], [0.468, 10.457, 9.169], [8.982, 2.022, 6.481], [10.392, 9.069, 8.732], [1.913, 4.651, 11.139], [5.727, 7.748, 10.085], [7.445, 5.78, 9.613], [2.26, 1.358, 6.996], [3.602, 4.779, 7.265], [3.718, 9.927, 8.49], [9.605, 10.491, 11.784], [2.317, 4.683, 5.074], [10.049, 2.795, 11.774], [3.052, 1.431, 12.089], [7.567, 8.204, 8.321], [1.594, 2.268, 5.848], [10.159, 4.002, 5.236], [4.715, 6.122, 5.344], [6.066, 3.047, 6.15], [3.145, 6.69, 9.656], [5.116, 0.523, 14.851], [0.318, 7.854, 7.755], [0.245, 6.421, 8.529], [3.873, 9.006, 10.956], [8.157, 9.908, 6.221], [3.29, 0.337, 13.226], [4.162, 3.597, 8.208], [9.882, 0.76, 13.154], [4.253, 7.447, 10.636], [7.372, 3.883, 5.626], [3.384, 2.216, 7.809], [7.768, 0.681, 8.362], [3.17, 9.232, 7.113], [5.41, 7.195, 6.354], [4.033, 4.104, 9.722], [7.768, 2.536, 10.256], [9.014, 7.826, 12.655], [5.585, 6.609, 7.869], [2.811, 0.039, 6.22], [5.741, 0.48, 10.022], [9.612, 7.793, 6.634], [8.996, 4.578, 7.51], [4.389, 8.449, 6.422], [5.712, 3.369, 7.722], [3.628, 8.532, 14.636], [4.138, 0.16, 22.39], [1.588, 3.5, 17.115], [5.61, 0.162, 21.005], [3.072, 0.121, 18.623], [2.845, 8.918, 22.762], [8.13, 7.16, 20.81], [7.712, 5.625, 14.89], [4.376, 4.405, 17.462], [0.465, 1.696, 17.092], [8.134, 3.661, 20.812], [1.476, 8.931, 19.101], [4.138, 3.661, 22.392], [6.722, 5.414, 21.296], [5.381, 6.592, 15.065], [1.676, 4.258, 15.228], [5.605, 7.162, 21.002], [0.039, 1.91, 22.813], [0.038, 8.912, 22.815], [8.181, 0.36, 18.521], [3.788, 7.248, 16.984], [8.326, 3.857, 18.714], [6.983, 2.05, 19.256], [2.08, 5.347, 19.172], [2.885, 0.162, 20.804], [5.286, 8.91, 22.818], [3.94, 8.728, 19.132], [9.39, 3.661, 22.393], [9.458, 2.135, 18.425], [1.472, 5.415, 21.291], [1.742, 1.822, 19.04], [10.312, 5.206, 15.634], [9.903, 6.562, 13.18], [1.475, 1.913, 21.289], [0.354, 7.164, 21.0], [0.461, 2.178, 15.099], [6.725, 1.911, 21.298], [4.304, 1.859, 18.608], [7.31, 3.794, 17.084], [5.909, 4.888, 16.323], [8.142, 7.1, 18.674], [5.61, 3.662, 21.006], [9.449, 5.538, 18.234], [1.474, 8.914, 21.288], [0.359, 0.163, 20.999], [0.036, 5.412, 22.815], [5.283, 5.412, 22.818], [0.615, 4.049, 13.475], [2.986, 3.542, 18.628], [9.388, 7.162, 22.392], [8.136, 0.155, 20.812], [7.082, 5.419, 19.294], [4.39, 10.175, 17.153], [3.127, 2.857, 14.954], [0.112, 8.988, 17.482], [2.883, 3.664, 20.808], [9.393, 0.159, 22.392], [8.096, 5.414, 22.766], [8.099, 1.914, 22.767], [5.334, 8.489, 17.749], [2.843, 5.417, 22.762], [6.822, 8.909, 19.071], [5.78, 3.554, 14.8], [6.723, 8.912, 21.296], [2.878, 7.171, 20.806], [0.357, 3.664, 21.0], [2.846, 1.914, 22.761], [4.135, 7.163, 22.391], [5.286, 1.911, 22.818], [2.519, 7.206, 18.621], [0.976, 7.126, 17.276], [8.096, 8.911, 22.768], [7.396, 7.63, 15.392], [1.154, 3.608, 11.945], [8.305, 8.531, 13.932], [7.823, 5.95, 11.068], [7.898, 7.305, 11.668], [6.625, 0.826, 17.287], [5.708, 10.566, 16.247], [9.501, 10.636, 16.949], [3.962, 9.956, 14.262], [9.067, 7.57, 16.679], [9.286, 8.96, 18.905], [10.162, 6.207, 16.912], [1.589, 10.526, 17.132], [6.386, 9.138, 16.083], [8.875, 3.103, 14.007], [5.823, 1.737, 18.269], [9.208, 4.968, 14.013], [2.796, 5.877, 14.992], [4.656, 2.259, 14.196], [6.611, 6.808, 17.294]]}, "run_times": ["melt and quench of 2 cells with the learned potential PET-MAD, 64 runs (163 atoms): 3,108 to 7,064 s each on 4 vCPUs (AMD EPYC).", "r²SCAN relaxation, 128 runs (163 atoms): 104 to 1,560 s each on 16 vCPUs (AMD EPYC, Intel Xeon).", "HSE06 single point, 4 runs (163 atoms): 369 to 661 s each on 16 vCPUs (AMD EPYC, Intel Xeon)."]}